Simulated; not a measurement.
{"formula": "Cs2YNpSe4", "space_group": "P2/m", "property": "Mössbauer parameters", "of": {"nucleus": "237Np"}, "method": {"name": "r²SCAN+rVV10", "program": "dft", "known_error": "In our tests its isomer shifts missed 6 measured ones by 6 mm/s on average, of a range of 92."}, "notes": ["The parameters are for atoms at rest. They are calculated with harder PAW data than usual. Velocities are for the γ ray of 59.54 keV. The coupling is eQVzz, for the ground level's tabulated quadrupole moment Q of +3886 mb (Stone, IAEA, INDC(NDS)-0833, 2021).", "The isomer shift is against NpAl₂, from the density at the nucleus by a straight line that is fitted to the measured shifts of 6 sites. So few sites, of which only one is in a metal, make the known error itself unsure. The one of Np(VI) was missed by 16 mm/s when it was left out of the fit. We haven't compared this nucleus's calculated couplings with measured ones.", "Spin–orbit coupling is left out, which can move the gradients at and beside Np. In our tests it moved some heavy elements' by next to nothing, and Bi's in Bi₂Se₃ by over half.", "The gradients are those of the magnetic state, whose order, uneven filling of the orbitals or slight distortion can give a site a gradient or an asymmetry that the structure's symmetry forbids.", "The remaining notes are on the crystal's structure and ground state.", "A partly filled 5f shell has several states in r²SCAN, and a calculation can end in one that is up to 0.1 eV per atom above the lowest, with another gap and another ranking of the magnetic orders.", "The ground state's moments on neptunium are the spins alone, without the orbital moments that spin–orbit coupling brings. The real moments on neptunium, and their order, may be quite different, or they may vanish.", "r²SCAN puts the filled 5f levels of neptunium too high and the empty ones too low, so the real gap may be much wider than r²SCAN's.", "r²SCAN+rVV10 can choose the wrong magnetic order, or give one to a crystal that really has none."], "structure": {"cell": {"a": 7.414, "b": 4.278, "c": 8.682, "beta": 106.55}, "sites": [["Cs", "1a", 0, 0, 0], ["Cs", "1e", 0.5, 0.5, 0], ["Y", "1f", 0, 0.5, 0.5], ["Np", "1g", 0.5, 0, 0.5], ["Se", "2m", 0.2235, 0, 0.6879], ["Se", "2n", 0.2643, 0.5, 0.3104]], "relaxed_in": "r²SCAN+rVV10", "starting_structure": "a calculated one from the Alexandria database"}, "values": {"sites": {"Np": {"isomer_shift_mm_per_s": 24, "quadrupole_coupling_mm_per_s": null}}}, "ground_state": {"method": "r²SCAN+rVV10", "program": "dft", "energy_above_hull_meV_per_atom": 3, "magnetic_order": "antiferromagnetic"}, "notes_on_the_results": {"notes": ["At Np the calculation gives a quadrupole coupling eQVzz of +20.08 mm/s, from Vzz = +10.3 at 60° to its shortest bond (to Se) and η = 0.06, with Vzz in 10²¹ V/m².", "No quadrupole coupling is given as a value, since the f shell may be partly filled, and this calculation can't be relied on for which of its orbitals are filled.", "No hyperfine field is given, since at Np it usually comes mostly from the 5f electrons' orbital moment, which needs spin–orbit coupling."]}, "run_times": {"this_property": ["r²SCAN+rVV10 single point with electric field gradients (16 atoms, 80 k-points, spin-polarised, 800 eV cutoff): 9.3 min on 16 vCPUs (Intel Xeon)."]}}